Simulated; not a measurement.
{"formula": "Ni2SiO4", "space_group": "Fd-3m", "property": "relaxed structure and ground state", "method": {"name": "r²SCAN+D4", "program": "dft", "in_general": "The crystal is relaxed with density functional theory in a plane-wave PAW code, using r²SCAN+D4, with spin. That is r²SCAN, a meta-GGA functional, with the D4 correction for dispersion forces. DFT starts from a learned potential's guess (PET-MAD or PET-OMat) where that lies near the starting structure, and from the starting structure too where the guess goes far. A few collinear magnetic orders are tried wherever a moment survives, and the relaxation keeps the starting symmetry unless such an order lowers it. All this is at 0 K, for perfectly ordered crystals, without zero-point energy, spin–orbit coupling or a Hubbard U. D4 adds an attraction between pairs of atoms, whose strength goes by their elements, their numbers of neighbours and their estimated charges, and a term for triples. For many elements the pairs' strength can change abruptly with the number of neighbours, which put steps of up to 40 meV per atom in the energies of their measured crystals as we scaled the cells. Such steps turned up with Be, Na, Mg, K, Ca, Cr, Mn, Fe, Co, Ni, Rb, Sr, Tc, Ru, Pd, In, Sn, Cs, Ba, Eu, Re, Os, Tl and Pb, though seldom with some of them. Smaller ones, of up to about 7 meV per atom, also turned up with some of the other elements, most often Mo and W."}, "notes": ["The dispersion term of r²SCAN+D4 can change abruptly with an atom's number of neighbours. As we scaled measured crystals' cells, this put steps of up to 12 meV per atom in the energies of some with Ni. We didn't check this crystal or its elements' references for such a step. One could make its cell and energy wrong."], "structure": {"origin_choice": 2, "cell": {"a": 8.026}, "sites": [["Ni", "16c", 0, 0, 0], ["Si", "8b", 0.375, 0.375, 0.375], ["O", "32e", 0.2561, 0.2561, 0.2561]], "relaxed_in": "r²SCAN+D4", "starting_structure": "a measured one from the Crystallography Open Database", "before_relaxation": {"space_group": "Fd-3m", "origin_choice": 2, "cell": {"a": 8.045}, "sites": [["Ni", "16c", 0, 0, 0], ["Si", "8b", 0.375, 0.375, 0.375], ["O", "32e", 0.2561, 0.2561, 0.2561]]}}, "values": {"volume_Å3_per_atom": 9.23, "density_g_per_cm3": 5.38, "formation_energy_eV_per_atom": -2.005, "band_gap_eV": 2.64, "least_direct_gap_eV": 2.67, "magnetic_order": "antiferromagnetic", "net_spin_moment_μB_per_formula_unit": 0.0, "largest_atomic_spin_moment_μB": 1.65}, "measured": ["Measured at 293 K: a = 8.045 Å (Yamanaka, Physics and Chemistry of Minerals, 1986; COD 9005817). That crystal was made under high pressure. The relaxed volume is 0.7% smaller. In the measured cell, the relaxed fractional coordinates put every atom within 0.01 Å of its measured place."], "notes_on_the_results": {"notes": ["Relaxed Ni₂SiO₄: space group Fd-3m, 14 atoms in the primitive cell, 9.23 Å³ per atom, 5.38 g/cm³", "Neighbours: Ni has 6 O at 2.06 Å [NiO₆ octahedron]. Si has 4 O at 1.65 Å [SiO₄ tetrahedron]. O has 1 Si at 1.65 Å and 3 Ni at 2.06 Å. The shortest Ni–Ni distance is 2.84 Å, Ni–Si 3.33 Å and Si–Si 3.48 Å.", "Formation energy: −2.005 eV per atom, from ferromagnetic fcc Ni (space group Fm-3m), Si (space group Fd-3m) and O₂ molecules.", "Magnetism: antiferromagnetic, with no net moment. Spins are opposed in 1/3 of the Ni–Ni pairs at 2.84 Å. The spins form (100) layers 2.0 Å apart, two up and two down. The moments within atomic spheres, whose radii are about 0.4 of each atom's shortest bond and so grow with it, are Ni ±1.65; O ±0.12 and ±0.04 μB.", "This is the lowest state found from seven collinear starts. On the structure relaxed from parallel spins, rougher runs with fewer k-points give the states these energies in meV per Ni, by the share of Ni–Ni pairs that are opposed: this order (1/3 at 2.84 Å and 2/3 at 4.92 Å), −3.7; 1/4 at 2.84 Å and half at 4.92 Å, −2.6; parallel, 0; 2/3 at 2.84 Å and 1/3 at 4.92 Å, +1.8. With each relaxed and with the full k-points, this state lies 3.8 meV per Ni below parallel spins. The list leaves out further states, from +9.7 up.", "Band gap (r²SCAN+D4): 2.64 eV, indirect. The least direct gap is 2.67 eV. That is in the zone of the magnetic cell, which is twice as large as the crystal's primitive cell and folds its bands."]}, "run_times": {"this_calculation": ["r²SCAN+D4 single point, 10 runs: from 3 s (14 atoms, 4×4×4 k-mesh, light settings) to 12 s (28 atoms, 32 k-points, spin-polarised, light settings) on 4 vCPUs (AMD EPYC), summing to 70 s.", "r²SCAN+D4 single point (28 atoms, 216 k-points, spin-polarised): 30 s on 16 vCPUs (Intel Xeon).", "r²SCAN+D4 relaxation (14 atoms, 4×4×4 k-mesh, spin-polarised, 5 steps): 6 s on 4 vCPUs (AMD EPYC).", "r²SCAN+D4 relaxation (28 atoms, 216 k-points, spin-polarised, 4 steps): 16 s on 16 vCPUs (AMD EPYC).", "r²SCAN+D4 single point with band energies, 2 runs (28 atoms, 216 k-points, spin-polarised): 14 s (bands at 6 k-points) and 28 s (bands at 43 k-points) on 16 vCPUs (AMD EPYC).", "Together these used 29 vCPU-minutes."]}}